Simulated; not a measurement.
{"formula": "CaFe2B6", "space_group": "Immm", "property": "altermagnetism and spin splitting", "method": {"name": "r²SCAN", "program": "dft", "known_error": "Its classing of a given order agreed with a second analysis for all 137 antiferromagnets in our tests, so it is as sure as the calculated order and structure."}, "notes": ["The remaining notes are on the crystal's structure and ground state.", "r²SCAN puts the magnetic metals Cr, Fe and Co too low in energy beside many of their compounds, so one that has been made can seem unstable, most of all where that element is among its competing phases.", "r²SCAN can give a metal moments that are too large, or that the real one lacks, and can choose the wrong order."], "caution": "The crystal's structure or ground state is in some doubt; see the notes after the results.", "values": {"is_altermagnet": false, "largest_spin_moment_within_a_sphere_μB": 1.44}, "structure": {"cell": {"a": 3.04, "b": 6.394, "c": 8.238}, "sites": [["Ca", "2a", 0, 0, 0], ["Fe", "4j", 0.5, 0, 0.342], ["B", "4h", 0, 0.1393, 0.5], ["B", "8l", 0, 0.2363, 0.3046]], "relaxed_in": "r²SCAN", "starting_structure": "a calculated one from the Open Quantum Materials Database"}, "ground_state": {"method": "r²SCAN", "program": "dft", "energy_above_hull_meV_per_atom": 43, "magnetic_order": "antiferromagnetic"}, "notes_on_the_results": {"notes": ["In the calculated order, spins are parallel out to 3.04 Å, and opposed in half of the Fe–Fe pairs at 3.85 Å and in none at 4.00 Å. The real crystal's pattern can be another.", "It isn't an altermagnet, since a translation takes one spin's atoms to the other's, which makes the two spins' bands the same at every k-point. None of the orders that were searched is one.", "The remaining notes are on the crystal's structure and ground state.", "In its magnetic order, a distortion strains the crystal by up to 0.3% and shifts atoms by up to 0.02 Å, which is averaged out in the structure that is given."]}}